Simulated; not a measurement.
{"property": "energy of a planar fault", "host": "ZnTe", "host_structure": "zinc-blende", "fault": "intrinsic stacking fault on (1 1 1)", "condition": "−3% of normal strain", "series": ["The intrinsic stacking fault on (1 1 1) in zinc-blende ZnTe, by normal strain"], "definition": "The energy is the excess over the perfect crystal, for each unit of the fault's area. The strain lies along the normal, with the plane's lattice held. Every functional's energy is at r²SCAN's constant normal stress, and counts the work done against that, which is most of the strain's effect, so their agreement on it says little.", "method": "r²SCAN, with plane waves and PAW, in a periodic cell of 28 atoms with no vacuum, and one fault in its 48 Å. The stacking defines the structure, so none was searched for. The atoms and the cell relaxed along the normal, keeping the threefold symmetry. The plane waves faded out smoothly about a cutoff of 360 eV, with Gaussian smearing of 0.01 eV, and energies are taken to zero width. It was relaxed on 6×6×1 k-points, and its energy is on 11×11×1. The DFT code's search for lower electronic states ran on each final structure, and included magnetic ones. HSE06, PBEsol and LDA repeated it as single points on r²SCAN's structures, at 300, 300 and 300 eV. The structures were scaled by 0.992 for PBEsol and 0.981 for LDA, which brings the pure host to that functional's own volume. HSE06 took the coarser mesh, and its energies add r²SCAN's change from that to the finer one. TASK gave band edges alone. There is no spin–orbit coupling, and no vibration or temperature. Neighbours are listed out to 3.23 Å, or to 1.22 times the nearest one's distance if that is more.", "known_errors": "Against measured intrinsic, I2 and single Shockley faults in 20 semiconductors, the median error was 10% (6 mJ/m²) in r²SCAN, 11% in HSE06, 18% in PBEsol and 29% in LDA. r²SCAN missed by a factor of 1.7 to 4.6 in ZnO, where it was low, and in GaN, InN, BeO, ZnS and ZnSe, where it was high. Other stackings' energies weren't checked. Cells half as long again moved 14 faults' energies by 1.2 mJ/m² (0.5%) on average, and at most by 9 (2.5%). The effect of strain or of carriers hasn't been checked against measurements.", "fault_energy_mJ_per_m2": {"r2SCAN": 34.4, "HSE06": 26.8, "PBEsol": 32.5, "LDA": 35.2}, "agreement": "The methods agree on the sign. They span 8.4, or 26% of their mean size.", "band_edges": {"about": "These are one-electron levels of the repeated cell, with no exciton. Each shift is from the perfect crystal's edge, aligned by the atoms' potentials midway between faults, and a narrowing over the gap means that the bands overlap. r²SCAN looked for the edges at the crystal's valleys and along lines of the plane's zone, and the other functionals took its best k-points, which are in the cell's first two reciprocal vectors. A share is a level's within 4 Å of a fault's middle, where 21% of the atoms lie. A level that the fault binds weakly or repels depends on the faults' spacing, and on the field that their steps of potential leave between them. A shift away from the gap comes from the repetition, and a lone fault has none. Against 12 measured falls of an exciton's energy at stacking faults, HSE06's narrowing had a median error of 23% (0.03 eV). It was within 15% for six of seven faults in 4H-SiC and 78% too large for the (4,1) fault, and 31 to 52% too small in GaN, ZnO and GaAs. Other boundaries' levels weren't checked. Cells half as long again moved five narrowings by 0.02 eV (14%) on average, and more than doubled 3C-SiC's, which is polar.", "HSE06": {"perfect_gap_eV": 2.245, "narrowing_eV": 0.0, "last_filled_level": {"shift_eV": -0.01, "share_near_a_fault": 0.2, "k_in_the_plane": [0.0, 0.0]}, "first_empty_level": {"shift_eV": -0.01, "share_near_a_fault": 0.82, "k_in_the_plane": [0.0, 0.0]}}, "r2SCAN": {"perfect_gap_eV": 1.803, "narrowing_eV": 0.023, "last_filled_level": {"shift_eV": -0.01, "share_near_a_fault": 0.2, "k_in_the_plane": [0.0, 0.0]}, "first_empty_level": {"shift_eV": -0.034, "share_near_a_fault": 0.83, "k_in_the_plane": [0.0, 0.0]}}, "TASK": {"perfect_gap_eV": 2.579, "narrowing_eV": 0.091, "last_filled_level": {"shift_eV": -0.01, "share_near_a_fault": 0.2, "k_in_the_plane": [0.0, 0.0]}, "first_empty_level": {"shift_eV": -0.1, "share_near_a_fault": 0.84, "k_in_the_plane": [0.0, 0.0]}}, "agreement_on_the_narrowing": "A method is within 0.01 of zero, so the sign is unsure. They span 0.091, or 239% of their mean size."}, "rise_in_an_electron's_potential_energy_across_the_fault_towards_the_cation_face_eV": {"r2SCAN": -0.024, "HSE06": -0.02, "PBEsol": -0.028, "LDA": -0.036}, "at_the_fault_r2SCAN": {"energy_for_each_cell_of_the_plane_meV": 34.8, "area_of_that_cell_ang2": 16.19, "on_the_coarser_mesh_mJ_per_m2": 34.4, "expansion_along_the_normal_ang": 0.05, "layers_by_cubic_or_hexagonal_stacking": "cccccchhcccccc", "nearest_inequivalent_atoms": [{"element": "Te", "height_ang": -3.86, "stacking": "cubic", "neighbours_ang": "1 Zn at 2.606, 3 Zn at 2.629", "bader_charge_e": -0.6}, {"element": "Zn", "height_ang": -3.03, "stacking": "hexagonal", "neighbours_ang": "1 Te at 2.616, 3 Te at 2.629", "bader_charge_e": 0.6}, {"element": "Te", "height_ang": -0.42, "stacking": "hexagonal", "neighbours_ang": "1 Zn at 2.616, 3 Zn at 2.632", "bader_charge_e": -0.61}, {"element": "Zn", "height_ang": 0.42, "stacking": "hexagonal", "neighbours_ang": "1 Te at 2.614, 3 Te at 2.632", "bader_charge_e": 0.6}, {"element": "Te", "height_ang": 3.03, "stacking": "hexagonal", "neighbours_ang": "1 Zn at 2.614, 3 Zn at 2.629", "bader_charge_e": -0.6}, {"element": "Zn", "height_ang": 3.86, "stacking": "cubic", "neighbours_ang": "1 Te at 2.604, 3 Te at 2.629", "bader_charge_e": 0.6}]}, "perfect_crystal_r2SCAN": {"space_group": "F-43m (216)", "unstrained_cell_to_which_the_indices_refer": {"a_ang": 6.114, "b_ang": 6.114, "c_ang": 6.114, "alpha": 90.0, "beta": 90.0, "gamma": 90.0}, "bulk_modulus_at_fixed_shape_and_sites_GPa": 50, "unstrained_gap_eV": 1.8, "stress_xx_yy_zz_GPa_tension_positive": [-0.9, -0.9, -3.0], "atoms": [{"element": "Te", "neighbours_ang": "1 Zn at 2.606, 3 Zn at 2.627", "bader_charge_e": -0.6}, {"element": "Zn", "neighbours_ang": "1 Te at 2.606, 3 Te at 2.627", "bader_charge_e": 0.6}]}, "structure_r2SCAN": {"space_group": "P3m1 (156)", "cell_ang": [[4.323, 0.0, 0.0], [2.162, 3.744, 0.0], [0.0, 0.0, 47.989]], "atoms_ang": ["Zn 0.000 0.000 -0.025", "Te 0.000 0.000 2.581", "Zn 4.323 2.496 3.399", "Te 4.323 2.496 6.005", "Zn 2.162 1.248 6.824", "Te 2.162 1.248 9.430", "Zn 0.000 0.000 10.248", "Te 0.000 0.000 12.854", "Zn 4.323 2.496 13.673", "Te 4.323 2.496 16.279", "Zn 2.162 1.248 17.097", "Te 2.162 1.248 19.702", "Zn 0.000 0.000 20.529", "Te 0.000 0.000 23.145", "Zn 2.162 1.248 23.979", "Te 2.162 1.248 26.593", "Zn 0.000 0.000 27.419", "Te 0.000 0.000 30.023", "Zn 4.323 2.496 30.842", "Te 4.323 2.496 33.448", "Zn 2.162 1.248 34.266", "Te 2.162 1.248 36.872", "Zn 0.000 0.000 37.691", "Te 0.000 0.000 40.296", "Zn 4.323 2.496 41.115", "Te 4.323 2.496 43.721", "Zn 2.162 1.248 44.539", "Te 2.162 1.248 47.145"]}, "run_times": ["r²SCAN relaxation of the perfect crystal, in the DFT code (2 atoms): 9 s on 8 vCPUs (AMD EPYC).", "r²SCAN relaxation of a fault, with single points of it and of the perfect crystal, in the DFT code (28 atoms): 306 s on 16 vCPUs (Intel Xeon Platinum 8375C).", "HSE06 single points on r²SCAN's structures, in the DFT code (28 atoms): 369 s on 16 vCPUs (AMD EPYC).", "PBEsol search for the perfect crystal's volume, in the DFT code (2 atoms): 5 s on 8 vCPUs (AMD EPYC).", "PBEsol single points on r²SCAN's structures, in the DFT code (28 atoms): 89 s on 16 vCPUs (Intel Xeon).", "LDA search for the perfect crystal's volume, in the DFT code (2 atoms): 3 s on 8 vCPUs (AMD EPYC).", "LDA single points on r²SCAN's structures, in the DFT code (28 atoms): 94 s on 16 vCPUs (AMD EPYC 9755).", "TASK single points on r²SCAN's structures, in the DFT code (28 atoms): 249 s on 16 vCPUs (Intel Xeon 6975P-C)."]}